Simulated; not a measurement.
{"formula": "Pd3PtB", "space_group": "Imma", "property": "Bader charges", "method": {"name": "r²SCAN, with Bader's analysis of the density", "program": "our DFT code", "known_error": "In our tests on over 100 crystals, our DFT code's and VASP's mean charges of an element differed by 0.01 e in the median, and by about 0.3 e at most, in perchlorates, where our DFT code's match a calculation with all the electrons."}, "notes": ["A Bader charge is not an oxidation state: in a salt it's usually smaller, and in an alloy it also counts how the atoms share the space.", "Our own script averages the atoms' charges, and gives any maximum of the density on a bond between two like atoms of a non-metal or metalloid to those atoms.", "Electrons between the atoms, as in an electride, count as an atom's unless the density has a maximum there.", "The values leave out spin–orbit coupling."], "structure": {"cell": {"a": 6.069, "b": 7.958, "c": 5.702}, "sites": [["Pd", "4e", 0, 0.25, 0.5096], ["Pd", "8g", 0.25, 0.5098, 0.25], ["Pt", "4e", 0, 0.25, 1.0013], ["B", "4c", 0.25, 0.25, 0.25]], "relaxed_in": "r²SCAN", "starting_structure": "a calculated one from the Alexandria database"}, "values": {"mean_charges_e": {"Pd": -0.03, "Pt": -0.39, "B": 0.48}, "mean_basin_volumes_Å3": {"Pd": 15.4, "Pt": 17.4, "B": 5.3}}, "ground_state": {"method": "r²SCAN", "program": "our DFT code", "energy_above_hull_meV_per_atom": 0, "magnetic_order": "none"}, "run_times": {"this_property": ["Our DFT code, r²SCAN single point with Bader charges (10 atoms, 640 k-points): 45 s on 4 vCPUs (AMD EPYC)."]}}